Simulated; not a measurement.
{"material": "amorphous Ge₃₅Te₄₆Se₁₉", "nominal_atomic_percent": {"Ge": 35.0, "Se": 19.0, "Te": 46.0}, "how_its_cells_were_made": "A learned potential (a NEP) cooled 6 melts of about 100 atoms (starting temperature 1200 K) at 0.7 K/ps, under 0.3 GPa, and another, PET-MAD, annealed them. VASP, in r²SCAN+rVV10 without spin, then relaxed each glass's atoms and volume at 0 K. The melts were cooled under a load, which was chosen to bring six trial glasses near their measured densities. So fast a quench leaves more disorder than a real glass has, and the composition may really crystallise or unmix.", "cell": "Number 6 of 6. One cell's values scatter about the glass's.", "atoms_in_the_cell": {"Ge": 35, "Se": 19, "Te": 46}, "structure": {"method": "A learned potential's quench, last relaxed in r²SCAN+rVV10 by our DFT code.", "cubic_cell_side_angstrom": 14.755, "positions_angstrom": {"Ge": [[10.09, 11.13, 8.88], [0.39, 1.77, 5.82], [5.92, 1.53, 0.95], [0.33, 8.02, 4.0], [1.3, 4.92, 8.71], [13.76, 3.28, 11.78], [13.18, 4.35, 5.59], [11.14, 7.28, 3.12], [4.28, 5.04, 14.33], [2.94, 11.09, 9.0], [2.09, 2.93, 10.12], [8.76, 10.77, 2.39], [3.79, 6.04, 2.7], [9.01, 14.24, 10.11], [9.79, 4.24, 6.72], [5.52, 11.99, 1.78], [11.49, 1.47, 1.48], [1.66, 9.67, 12.09], [3.37, 8.95, 0.04], [9.07, 9.03, 5.82], [13.39, 9.21, 8.52], [10.02, 6.03, 10.04], [1.23, 5.66, 13.04], [5.35, 0.69, 10.66], [3.16, 6.75, 6.54], [1.18, 13.45, 1.49], [11.28, 5.18, 13.42], [4.04, 14.74, 3.8], [2.96, 14.52, 7.93], [11.56, 12.02, 6.96], [11.58, 11.01, 4.45], [9.25, 12.97, 1.32], [10.46, 8.08, 11.45], [3.21, 12.21, 11.28], [11.29, 14.49, 13.1]], "Se": [[1.49, 3.06, 12.48], [8.7, 11.2, 4.8], [10.16, 1.5, 14.26], [3.76, 0.78, 1.54], [1.67, 13.96, 3.84], [6.73, 9.95, 1.49], [13.24, 4.07, 14.09], [13.69, 11.59, 7.97], [3.64, 6.19, 12.39], [11.28, 14.66, 10.72], [11.44, 8.64, 5.41], [13.99, 2.97, 7.51], [8.38, 11.97, 10.36], [3.58, 6.06, 8.75], [8.85, 9.2, 8.18], [10.58, 4.14, 11.39], [1.01, 11.93, 12.24], [0.97, 8.58, 14.03], [12.0, 7.43, 13.13]], "Te": [[5.4, 13.84, 8.63], [4.68, 3.05, 9.83], [3.03, 1.69, 6.18], [7.04, 2.83, 2.86], [11.88, 10.15, 10.68], [14.06, 11.55, 1.77], [8.74, 5.31, 4.57], [0.5, 6.6, 6.36], [14.11, 1.04, 1.09], [4.46, 5.04, 5.01], [1.16, 0.49, 9.62], [11.17, 3.81, 2.52], [10.91, 9.55, 1.65], [6.64, 0.54, 4.32], [1.25, 8.96, 9.55], [10.53, 14.34, 3.08], [7.73, 1.08, 11.65], [3.27, 11.72, 0.53], [2.73, 8.44, 2.93], [11.53, 5.85, 7.9], [7.68, 6.18, 12.99], [7.57, 5.9, 9.18], [3.93, 14.38, 12.56], [14.48, 10.63, 4.33], [2.28, 4.52, 1.18], [13.69, 6.93, 2.16], [8.06, 3.24, 8.37], [8.22, 8.84, 12.54], [7.07, 7.37, 5.26], [13.84, 0.18, 13.21], [11.02, 2.37, 5.29], [6.94, 13.8, 0.27], [11.74, 14.72, 7.24], [5.18, 9.85, 8.4], [9.31, 5.18, 0.39], [14.54, 5.96, 10.66], [5.87, 6.42, 1.13], [13.86, 14.33, 5.28], [8.75, 0.08, 7.61], [2.26, 12.32, 6.79], [5.58, 2.9, 13.49], [4.29, 9.85, 12.11], [5.11, 12.26, 4.3], [10.6, 12.16, 13.99], [4.06, 9.21, 6.01], [0.13, 3.27, 3.76]]}}, "density": {"method": "The volume that VASP's r²SCAN+rVV10 gave after the learned potential's quench.", "known_error": "It was about 4% under the measured density in 32 chalcogenide glasses and films.", "g_per_cm3": 5.12}, "thermal_conductivity": {"method": "Calculated by the harmonic theory of Allen and Feldman, in r²SCAN+rVV10 without spin, by our plane-wave PAW DFT code. That relaxed the cell's atoms again at its volume, to 0.003 eV/Å, and found its force constants by perturbation theory, at 300 eV and Γ. They were interpolated to 4×4×4 wavevectors. The long-ranged forces of the Born charges are left out in this cell, and the levels there are smeared by 0.05 eV. A mode's diffusivity sums its couplings to the others by the heat flux, and we gave that sum's delta function a Gaussian's standard deviation of 0.32 meV, which is four spacings of the lower half of the modes. The modes have Bose–Einstein statistics, and the structure is frozen at every temperature. Anharmonicity, the long free paths of sound waves, any electrons' heat and a film's interfaces are left out.", "known_error": "It usually reads low, and it failed its check on changes. For about 35 chalcogenide glasses and films at room temperature, it gave a median of about 0.75 of the measured value, and 0.6 to 1.15 for eight in ten. Most bulk selenides read about 0.7, as did Ge₂Sb₂Te₅, the best-measured film, while one laboratory's films and two Te-rich glasses mostly read high. It followed the changes among bulk Ge–Ga–Se glasses, but among like tellurides it did worse than assuming none. Other temperatures are unchecked, and many such glasses soften or crystallise below 600 K.", "at_300_k_w_per_m_k": 0.138, "along_x_y_and_z_at_300_k_w_per_m_k": [0.132, 0.135, 0.146], "by_temperature_w_per_m_k": {"100 K": 0.129, "150 K": 0.134, "200 K": 0.136, "250 K": 0.137, "300 K": 0.138, "400 K": 0.138, "500 K": 0.139, "600 K": 0.139}, "notes_on_the_results": {"cautions": ["Its response to a field was very uneven, or off by over 10% by the program's estimate, so it was run again without the field."]}}, "run_times": ["r²SCAN+rVV10 relaxation, perturbation theory with a field and Allen–Feldman sums in our DFT code (100 atoms): 1,493 s on 16 vCPUs (AMD EPYC).", "r²SCAN+rVV10 relaxation, perturbation theory and Allen–Feldman sums in our DFT code (100 atoms): 903 s on 16 vCPUs (AMD EPYC)."]}